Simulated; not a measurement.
{"material": "Fm-3m AcH₂(111) on I4/mcm TiSb₂(112)", "family": "joints between two conductors", "design": {"substrate": "TiSb2", "film": "AcH2", "fit": 1}, "method": "One abrupt interface between two stoichiometric slabs in vacuum, at 0 K, with the film strained to the substrate. Indices are on the axes of each space group's standard setting. Each crystal was relaxed beforehand in r²SCAN+rVV10 in VASP. The learned potential PET-MAD ranked its faces and endings, and with D3 chose the arrangement, and but for magnetic metals and some other magnets set the film's thinning and inner displacements and each slab's far face, which DFT holds as they are. r²SCAN+rVV10 in our DFT code (PAW, 480 eV, dipole correction) relaxed up to 6 Å on each side of the interface, and the same atoms of each slab alone, for up to three pairs of endings. The values are those of the pair with the highest work of separation less the cost of its two cuts, which is the potential's less what the bare slabs gain in DFT.", "check_against_measurements": {"summary": "The works were compared with published values for 30 pairs. The 6 pairs of solid elements, whose values rest on estimated surface energies, were 0.27 J/m² off (root mean square), but the 24 of a metal on a carbide, nitride or boride, mostly measured as liquid drops and then raised by 28% (the median by which the solid metals' calculated surface energies exceed their liquids' measured surface tensions), were 1.3 J/m² too high on average, and their differences hardly beat predicting none (1.15 against 1.26 J/m²). The work functions of 41 faces, nearly all of elements, were 0.31 eV off, and 0.11 eV too low on average. Works between other compounds, and the distance, are unchecked. About a fifth of the library was added after this comparison: most of its magnets, ordered alloys and semimetals, every crystal of over 24 atoms, and those with Pr, Nd or a noble gas.", "properties": {"work of separation": {"bar": "missed, with an error in a change of 1.18 J/m², against a bar of 0.45 and 1.44 for predicting no change", "least_change_taken_as_resolved": "1.45 J/m²"}, "contact potential": {"bar": "missed, with an error in a change of 0.41 eV, against a bar of 0.30 and 0.82 for predicting no change", "least_change_taken_as_resolved": "0.45 eV"}}}, "warnings": ["Nothing tests how far the two crystals would react in time, or whether this interface could be grown. Other faces, endings or oxygen contents can give very different values."], "caution": "Some of these results are doubtful; see the notes after them.", "substrate": {"formula": "TiSb2", "space_group": "I4/mcm", "lattice_lengths_A": [6.677, 6.677, 5.785], "face": "(112)", "cells_in_the_ending": 1, "outer_planes_before_relaxing": "Sb, Sb at 1.0 Å, Ti₂Sb₂ at 1.7 Å, Sb at 2.5 Å", "on_the_relaxed_bare_face": "each element's outermost atom lies at a depth of 0.0 Å for Sb and 1.4 Å for Ti", "bare_work_function_eV": 4.54}, "film": {"formula": "AcH2", "space_group": "Fm-3m", "lattice_lengths_A": [5.901, 5.901, 5.901], "face": "(111)", "cells_in_the_ending": 1, "outer_planes_before_relaxing": "H, Ac at 0.9 Å, H at 1.7 Å", "on_the_relaxed_bare_face": "each element's outermost atom lies at a depth of 0.0 Å for H and 1.0 Å for Ac", "note": "The lattice lengths are the unstrained crystal's, and the bare levels the strained film's.", "bare_work_function_eV": 2.34}, "fit": "7 cells of AcH₂(111) on 2 of TiSb₂(112), with [2-31] along [1-31], in 104.6 Å² and 144 atoms; the film is strained by +0.3% and −1.2% in the plane and +0.4% along its normal", "values": {"work_of_separation_J_per_m2": 1.44, "shortest_distance_across_A": 3.0, "contact_potential_eV": -2.2}, "standard_errors": {}, "definitions": {"work_of_separation_J_per_m2": "The energy to part the interface into two relaxed slabs, with the film still strained.", "shortest_distance_across_A": "The shortest distance between an atom of the substrate and one of the film.", "contact_potential_eV": "The film's work function less the substrate's, on the bare faces that join."}, "search": ["the learned potential PET-MAD, with D3's dispersion, relaxed 64 placings of 3 pairs of endings, and has a work of separation of 1.61 J/m² for this one", "TiSb₂ ends, before relaxing and in one cell of its face, in Sb, Sb at 1.0 Å, Ti₂Sb₂ at 1.7 Å, Sb at 2.5 Å", "AcH₂ ends, before relaxing and in one cell of its face, in H, Ac at 0.9 Å, H at 1.7 Å"], "other_endings": [], "bonding": "shortest distance across 3.00 Å (H–Sb, the film's atom first); contacts within 1.17 times their covalent radii and 0.7 Å of both atoms' shortest: Ac–Sb 15.3 per nm² at 3.08–4.01 Å, Ac–Ti 2.9 per nm² at 3.85–4.03 Å", "structure": {"cell_A": [[5.537, 9.443, 0.0], [-5.537, 9.443, 0.0], [0.0, 0.0, 38.4]], "symbols": "Ti Ti Sb Sb Sb Sb Ti Ti Sb Sb Sb Sb Ti Ti Sb Sb Sb Sb Ti Ti Sb Sb Sb Sb Ti Ti Sb Sb Sb Sb Ti Ti Sb Sb Sb Sb Ti Ti Sb Sb Sb Sb Ti Ti Sb Sb Sb Sb Ti Ti Sb Sb Sb Sb Ti Ti Sb Sb Sb Sb H Ac H H Ac H H Ac H H Ac H H Ac H H Ac H H Ac H H Ac H H Ac H H Ac H H Ac H H Ac H H Ac H H Ac H H Ac H H Ac H H Ac H H Ac H H Ac H H Ac H H Ac H H Ac H H Ac H H Ac H H Ac H H Ac H H Ac H H Ac H", "substrate_atoms": 60, "positions_from_the_learned_potential_A": [[-1.17, 14.23, 7.22], [-1.17, 9.38, 7.22], [1.53, 5.57, 6.9], [1.52, 8.59, 6.89], [-0.03, 2.36, 7.65], [-1.21, 16.53, 8.79], [-5.29, 9.47, 9.51], [0.24, 4.7, 9.51], [-2.55, 10.37, 9.48], [-2.55, 13.23, 9.47], [1.81, 7.08, 10.24], [0.23, 2.36, 11.23], [1.76, 4.72, 11.97], [-3.78, 9.44, 11.97], [-1.01, 15.09, 11.97], [4.53, 8.52, 11.97], [-2.23, 11.8, 12.72], [1.77, 7.08, 13.71], [-2.22, 9.49, 14.43], [-2.31, 14.11, 14.58], [0.52, 0.9, 14.46], [0.52, 3.76, 14.37], [-0.84, 16.52, 15.12], [-2.32, 11.85, 16.67], [-0.69, 14.34, 16.96], [-0.75, 9.39, 16.9], [2.09, 5.58, 17.52], [1.94, 8.52, 17.63], [0.25, 2.31, 17.75], [-0.25, 16.61, 18.49], [-1.17, 4.78, 7.22], [4.37, 9.38, 7.22], [1.53, 15.02, 6.9], [-4.01, 8.59, 6.89], [-0.03, 11.8, 7.65], [-1.21, 7.08, 8.79], [0.25, 9.47, 9.51], [0.24, 14.14, 9.51], [2.99, 10.37, 9.48], [2.98, 13.23, 9.47], [-3.73, 7.08, 10.24], [0.23, 11.81, 11.23], [1.76, 14.16, 11.97], [1.76, 9.44, 11.97], [-1.01, 5.65, 11.97], [-1.01, 8.52, 11.97], [3.31, 11.8, 12.72], [-3.83, 7.1, 13.64], [3.25, 9.47, 14.47], [-2.24, 4.71, 14.38], [0.52, 10.38, 14.5], [0.49, 13.25, 14.45], [-0.69, 7.1, 15.09], [3.19, 11.79, 16.33], [-0.66, 4.71, 16.67], [4.71, 9.33, 16.88], [2.05, 15.1, 16.72], [-3.5, 8.63, 16.82], [0.52, 11.91, 17.65], [-1.23, 6.78, 18.28], [-0.68, 2.12, 31.51], [0.12, 4.37, 30.74], [-3.82, 12.03, 29.92], [0.12, 4.37, 28.26], [-3.82, 12.02, 27.37], [-0.64, 2.14, 26.57], [-3.82, 12.02, 24.87], [-0.65, 2.13, 24.05], [0.16, 4.38, 23.15], [-0.63, 2.14, 21.45], [0.14, 4.42, 20.44], [-3.78, 12.02, 20.19], [1.7, 8.87, 31.51], [2.49, 11.12, 30.74], [4.09, 9.33, 29.92], [2.49, 11.12, 28.26], [4.09, 9.32, 27.37], [1.73, 8.89, 26.57], [4.09, 9.32, 24.87], [1.73, 8.91, 24.12], [2.55, 11.15, 23.1], [1.75, 8.95, 21.58], [2.57, 11.06, 20.31], [4.13, 9.29, 20.54], [0.11, 16.96, 31.51], [-4.63, 9.77, 30.74], [-3.03, 7.98, 29.92], [-4.63, 9.77, 28.26], [-3.03, 7.98, 27.37], [0.15, 16.98, 26.57], [-3.03, 7.97, 24.87], [0.17, 16.97, 24.08], [-4.59, 9.79, 23.12], [0.2, 17.02, 21.61], [-4.6, 9.7, 20.4], [-2.97, 7.97, 20.47], [2.49, 4.82, 31.51], [3.28, 7.07, 30.74], [-0.66, 14.72, 29.92], [3.28, 7.07, 28.26], [-0.66, 14.72, 27.37], [2.52, 4.84, 26.57], [-0.66, 14.72, 24.87], [2.53, 4.82, 24.06], [3.32, 7.11, 23.28], [2.42, 4.75, 21.49], [3.18, 7.07, 20.76], [-0.67, 14.67, 21.74], [0.91, 12.92, 31.51], [1.7, 15.17, 30.74], [-2.24, 3.93, 29.92], [1.7, 15.16, 28.26], [-2.24, 3.93, 27.37], [0.94, 12.93, 26.57], [-2.24, 3.92, 24.87], [0.93, 12.92, 24.02], [1.77, 15.18, 23.16], [1.04, 12.86, 21.44], [1.74, 15.13, 20.54], [-2.22, 3.92, 20.06], [-2.26, 10.22, 31.51], [-1.46, 12.47, 30.74], [0.14, 10.68, 29.92], [-1.46, 12.47, 28.26], [0.13, 10.67, 27.37], [-2.22, 10.24, 26.57], [0.13, 10.67, 24.87], [-2.25, 10.24, 24.1], [-1.43, 12.45, 23.12], [-2.27, 10.33, 21.51], [-1.44, 12.5, 20.45], [0.18, 10.74, 20.52], [-1.47, 6.17, 31.51], [-0.67, 8.42, 30.74], [0.93, 6.63, 29.92], [-0.67, 8.42, 28.26], [0.92, 6.63, 27.37], [-1.43, 6.19, 26.57], [0.92, 6.62, 24.87], [-1.42, 6.17, 24.09], [-0.65, 8.44, 23.29], [-1.46, 6.15, 21.58], [-0.61, 8.53, 20.79], [0.86, 6.68, 20.45]], "relaxed_positions_A": [[-1.17, 14.23, 7.22], [-1.17, 9.38, 7.22], [1.53, 5.57, 6.9], [1.52, 8.59, 6.89], [-0.03, 2.36, 7.65], [-1.21, 16.53, 8.79], [-5.29, 9.47, 9.51], [0.24, 4.7, 9.51], [-2.55, 10.37, 9.48], [-2.55, 13.23, 9.47], [1.81, 7.08, 10.24], [0.23, 2.36, 11.23], [1.76, 4.72, 11.97], [-3.78, 9.44, 11.97], [-1.01, 15.09, 11.97], [4.53, 8.52, 11.97], [-2.23, 11.8, 12.72], [1.75, 7.07, 13.69], [-2.26, 9.48, 14.4], [-2.3, 14.11, 14.52], [0.47, 0.91, 14.44], [0.52, 3.78, 14.43], [-0.81, 16.51, 15.12], [-2.37, 11.83, 16.67], [-0.74, 14.35, 16.94], [-0.8, 9.34, 16.88], [2.05, 5.59, 17.45], [1.96, 8.51, 17.48], [0.11, 2.28, 17.82], [-0.22, 16.56, 18.58], [-1.17, 4.78, 7.22], [4.37, 9.38, 7.22], [1.53, 15.02, 6.9], [-4.01, 8.59, 6.89], [-0.03, 11.8, 7.65], [-1.21, 7.08, 8.79], [0.25, 9.47, 9.51], [0.24, 14.14, 9.51], [2.99, 10.37, 9.48], [2.98, 13.23, 9.47], [-3.73, 7.08, 10.24], [0.23, 11.81, 11.23], [1.76, 14.16, 11.97], [1.76, 9.44, 11.97], [-1.01, 5.65, 11.97], [-1.01, 8.52, 11.97], [3.31, 11.8, 12.72], [-3.82, 7.09, 13.63], [3.22, 9.45, 14.47], [-2.26, 4.7, 14.37], [0.5, 10.35, 14.47], [0.45, 13.22, 14.43], [-0.72, 7.08, 15.1], [3.13, 11.74, 16.34], [-0.78, 4.72, 16.72], [4.68, 9.25, 16.87], [2.01, 15.07, 16.73], [-3.53, 8.61, 16.8], [0.39, 11.85, 17.69], [-1.31, 6.83, 18.35], [-0.68, 2.17, 31.5], [0.12, 4.42, 30.74], [-3.82, 12.07, 29.92], [0.12, 4.42, 28.25], [-3.83, 12.07, 27.37], [-0.64, 2.19, 26.56], [-3.82, 12.06, 24.87], [-0.66, 2.19, 24.01], [0.16, 4.41, 23.07], [-0.64, 2.18, 21.4], [0.16, 4.47, 20.45], [-3.78, 12.06, 20.34], [1.7, 8.91, 31.5], [2.49, 11.16, 30.74], [4.09, 9.37, 29.92], [2.49, 11.16, 28.25], [4.08, 9.37, 27.37], [1.73, 8.93, 26.56], [4.09, 9.36, 24.87], [1.74, 8.94, 24.09], [2.53, 11.19, 22.99], [1.76, 9.03, 21.52], [2.57, 11.15, 20.26], [4.12, 9.38, 20.68], [0.11, 17.01, 31.5], [-4.63, 9.81, 30.74], [-3.03, 8.02, 29.92], [-4.63, 9.81, 28.25], [-3.04, 8.02, 27.37], [0.15, 17.02, 26.56], [-3.03, 8.02, 24.87], [0.16, 17.02, 24.07], [-4.6, 9.85, 23.04], [0.12, 17.08, 21.6], [-4.59, 9.72, 20.45], [-2.96, 8.07, 21.39], [2.49, 4.87, 31.5], [3.28, 7.12, 30.74], [-0.66, 14.77, 29.92], [3.28, 7.11, 28.25], [-0.66, 14.77, 27.37], [2.52, 4.88, 26.56], [-0.66, 14.76, 24.87], [2.52, 4.87, 24.04], [3.32, 7.16, 23.26], [2.43, 4.83, 21.48], [3.16, 7.14, 20.78], [-0.67, 14.72, 21.71], [0.9, 12.96, 31.5], [1.7, 15.21, 30.74], [-2.24, 3.97, 29.92], [1.7, 15.21, 28.25], [-2.24, 3.97, 27.37], [0.94, 12.98, 26.56], [-2.24, 3.97, 24.87], [0.94, 12.96, 23.99], [1.77, 15.22, 23.17], [1.06, 12.95, 21.35], [1.82, 15.22, 20.66], [-2.21, 3.97, 20.13], [-2.26, 10.26, 31.5], [-1.46, 12.51, 30.74], [0.13, 10.72, 29.92], [-1.47, 12.51, 28.25], [0.13, 10.72, 27.37], [-2.23, 10.28, 26.56], [0.13, 10.71, 24.87], [-2.26, 10.29, 24.06], [-1.45, 12.5, 23.05], [-2.25, 10.44, 21.41], [-1.44, 12.62, 20.47], [0.19, 10.87, 20.93], [-1.47, 6.21, 31.5], [-0.67, 8.46, 30.74], [0.93, 6.67, 29.92], [-0.67, 8.46, 28.25], [0.92, 6.67, 27.37], [-1.43, 6.23, 26.56], [0.92, 6.67, 24.87], [-1.4, 6.21, 24.08], [-0.64, 8.51, 23.28], [-1.37, 6.2, 21.57], [-0.6, 8.6, 20.8], [0.85, 6.75, 20.43]], "largest_force_eV_per_A": 0.077}, "notes_on_the_results": {"warnings": ["The joined cell has rearranged, moving an atom of H in AcH₂ by 2.0 Å, and another search could end elsewhere."]}, "run_times": ["structure search with the learned potential PET-MAD and D3 (144 atoms): 290 s on 16 vCPUs (Intel Xeon).", "r²SCAN+rVV10 relaxation of a slab in our DFT code, 2 runs (84 to 144 atoms): 220 to 3,125 s each on 16 vCPUs (Intel Xeon).", "r²SCAN+rVV10 single point of a slab in our DFT code (144 atoms): 1,071 s on 60 vCPUs (AMD EPYC).", "r²SCAN+rVV10 relaxation of a slab in our DFT code (60 atoms): 151 s on 16 vCPUs (Intel Xeon).", "r²SCAN+rVV10 single point of a slab in our DFT code (60 atoms): 127 s on 16 vCPUs (Intel Xeon).", "r²SCAN+rVV10 single point of a slab in our DFT code (84 atoms): 317 s on 16 vCPUs (Intel Xeon).", "a step, with no result as it stopped with an error, 2 runs: 5 s each on 16 vCPUs (Intel Xeon)."]}